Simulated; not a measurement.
{"material": "amorphous Hf₅₀La₅₀ oxide", "family": "amorphous high-κ oxides", "design": {"base": "La", "second": "Hf", "second_percent": 50, "third": null, "third_percent": 0, "fourth": null, "fourth_percent": 0, "nitrogen": 0}, "nominal_atomic_percent": {"Hf": 18.18, "La": 18.18, "O": 63.64}, "method": "One cell of this glass, which learned potentials quenched from the melt and DFT then relaxed. One cell's values scatter about the glass's. Springs kept the hot anions from pairing. So fast a quench leaves more disorder than a real glass has, and the composition may really crystallise or unmix. VASP then calculated the cells in r²SCAN+rVV10 at one k-point, without spin. A cell counts as relaxed if no force is over 0.15 eV/Å. A learned potential proposes how the ions follow a strain or a field, and directions in which it slides are pinned. That can leave one cell's modulus a fifth too high. The moduli are Voigt's averages, an upper bound. Neighbours are counted within 1.32 times the cation's usual distance to its three nearest anions, and their means are over the cations. The mean bond length averages each kind of bond's median. The formation energy is from the elements' crystals and molecules, whose runs had their own cutoff and k-meshes, with no correction. The electrons' responses are plain r²SCAN's. The spectrum is of independent electrons on a finer mesh, with the empty bands raised by HSE06's shift. Tauc's line is fitted where α is 30,000 to 200,000 per cm, and no gap is given where it ends well below the cells' lowest transitions. The index is at 633 nm, from ε∞ in a finite field, with that spectrum's dispersion.", "check_against_measurements": {"summary": "Against measurements on dense films and bulk glasses of oxides and oxynitrides, this method's mean error, and its root-mean-square error in a change, were: density 1% low and 5% (45 cases); Young's modulus 18% low and 21% (29 cases); index 1% high and 3% (34 cases); dielectric constant κ 3% low and 37% (76 cases); Tauc gap 13% low and 23% (31 cases, and 1 with no value). Over amorphous materials of all sorts, they were 1% high and 2% for 50 bond lengths, and 1% high and 13% for 53 coordination numbers. No formation energy or thermal conductivity was compared.", "properties": {"density": {"bar": "met", "least_change_taken_as_resolved": "12%"}, "Young's modulus": {"bar": "missed, with an error in a change of 21% (23% among films), against a bar of 11% and 64% for predicting no change", "least_change_taken_as_resolved": "26%"}, "refractive index": {"bar": "missed, with an error in a change of 4.1% among films, against a bar of 3.5% and 19% for predicting no change", "least_change_taken_as_resolved": "7%"}, "dielectric constant κ": {"bar": "missed, with an error in a change of 37% (45% among films), against a bar of 15% and 90% for predicting no change", "least_change_taken_as_resolved": "57%"}, "Tauc gap": {"bar": "missed, with an error in a change of 23%, against a bar of 9% and 39% for predicting no change", "least_change_taken_as_resolved": "26%"}, "mean bond length": {"bar": "missed, with an error in a change of 2.7% among films, against a bar of 2% and 22% for predicting no change", "least_change_taken_as_resolved": "4%"}, "mean coordination number": {"bar": "missed, with an error in a change of 13% (15% among films), against a bar of 10% and 69% for predicting no change", "least_change_taken_as_resolved": "17%"}}}, "known_limit": "In the comparison with measurements, five of nine films with much La or Zr had a calculated κ of 1.6 to 1.8 times the measured one, though two of LaLuO₃ had a third too little. So a rise in κ that comes from adding either may not be real.", "atoms_in_the_cell": {"Hf": 18, "La": 18, "O": 63}, "density_g_per_cm3": 7.664, "youngs_modulus_gpa": 106.414, "mean_coordination": 6.528, "mean_bond_length_angstrom": 2.306, "formation_energy_ev_per_atom": -3.773, "bulk_modulus_gpa": 99.892, "shear_modulus_gpa": 40.233, "failures": [], "structure_from_the_learned_potential": {"cubic_cell_side_angstrom": 11.345, "positions_angstrom": {"Hf": [[4.156, 0.692, 1.814], [5.694, 2.627, 10.463], [4.296, 8.725, 11.201], [8.061, 4.672, 9.278], [1.831, 2.579, 10.6], [9.879, 4.209, 6.158], [6.276, 5.042, 6.781], [1.019, 1.818, 2.368], [9.471, 1.776, 3.65], [1.047, 2.558, 6.95], [3.644, 4.101, 1.855], [0.817, 5.041, 3.738], [1.128, 6.669, 0.664], [10.419, 9.997, 1.77], [5.617, 10.37, 5.06], [0.206, 5.135, 9.228], [9.346, 10.163, 4.781], [10.085, 10.494, 8.205]], "La": [[0.34, 7.307, 6.499], [7.576, 7.946, 6.744], [9.704, 4.34, 1.005], [7.109, 10.173, 1.734], [9.038, 6.994, 3.537], [3.682, 5.123, 9.068], [6.797, 3.831, 3.436], [7.448, 1.777, 6.863], [6.207, 6.27, 0.657], [3.718, 0.961, 8.181], [9.344, 8.092, 10.591], [3.848, 7.158, 3.631], [1.312, 10.147, 10.583], [3.783, 8.358, 7.485], [9.522, 1.442, 10.645], [6.612, 10.438, 9.268], [3.759, 2.386, 4.976], [1.464, 10.548, 4.863]], "O": [[5.884, 1.313, 8.875], [10.457, 5.691, 4.816], [1.654, 6.241, 8.271], [11.343, 8.533, 0.734], [5.887, 9.599, 7.046], [4.924, 7.984, 1.719], [7.954, 5.421, 2.206], [10.937, 6.274, 10.748], [10.9, 9.371, 3.661], [4.773, 2.634, 2.776], [5.156, 0.72, 6.005], [0.693, 3.966, 5.628], [8.703, 3.263, 4.783], [9.512, 8.263, 5.643], [1.778, 6.556, 4.662], [8.149, 3.953, 7.304], [7.233, 5.971, 5.243], [0.483, 11.344, 1.314], [5.861, 3.426, 5.644], [2.803, 2.243, 1.057], [5.415, 11.148, 3.161], [10.383, 2.432, 6.919], [6.417, 9.07, 11.101], [1.035, 3.296, 8.842], [8.487, 9.175, 8.565], [3.557, 10.422, 0.829], [4.663, 6.218, 6.915], [8.514, 0.486, 8.606], [7.355, 6.262, 8.159], [8.731, 8.488, 1.777], [4.103, 9.8, 9.38], [4.082, 9.159, 4.974], [8.187, 6.004, 10.789], [2.413, 5.835, 2.095], [11.107, 5.978, 2.179], [2.635, 0.744, 3.284], [7.618, 3.162, 10.657], [11.062, 0.322, 9.446], [5.654, 1.049, 0.406], [3.735, 2.847, 9.783], [1.794, 4.845, 10.886], [9.913, 3.931, 9.855], [11.308, 0.904, 3.884], [3.096, 3.11, 7.073], [4.959, 4.24, 0.3], [10.934, 3.265, 2.964], [2.2, 0.795, 9.87], [9.049, 11.115, 2.884], [1.98, 0.902, 6.314], [4.963, 5.295, 2.855], [1.845, 9.047, 6.656], [8.417, 0.615, 5.158], [7.36, 9.404, 4.495], [8.494, 2.444, 2.063], [10.327, 5.599, 7.674], [11.087, 8.983, 9.086], [4.714, 6.946, 10.215], [5.987, 4.155, 8.81], [10.631, 10.602, 6.291], [0.184, 2.497, 0.478], [2.181, 3.497, 3.299], [9.121, 10.568, 0.152], [2.393, 7.975, 11.2]]}}, "structure_relaxed_by_dft": {"cubic_cell_side_angstrom": 11.335, "positions_angstrom": {"Hf": [[4.155, 0.699, 1.809], [5.701, 2.623, 10.448], [4.296, 8.724, 11.196], [8.071, 4.658, 9.279], [1.834, 2.58, 10.593], [9.874, 4.194, 6.157], [6.288, 5.029, 6.782], [1.019, 1.814, 2.366], [9.458, 1.77, 3.647], [1.048, 2.556, 6.952], [3.634, 4.104, 1.858], [0.799, 5.029, 3.73], [1.109, 6.667, 0.67], [10.419, 9.994, 1.761], [5.611, 10.363, 5.042], [0.22, 5.137, 9.229], [9.349, 10.145, 4.772], [10.084, 10.479, 8.187]], "La": [[0.326, 7.295, 6.5], [7.538, 7.94, 6.742], [9.68, 4.343, 1.006], [7.101, 10.165, 1.732], [9.015, 6.99, 3.545], [3.681, 5.108, 9.049], [6.789, 3.83, 3.436], [7.432, 1.773, 6.843], [6.195, 6.263, 0.663], [3.711, 0.949, 8.177], [9.317, 8.095, 10.584], [3.817, 7.165, 3.635], [1.327, 10.115, 10.565], [3.77, 8.344, 7.503], [9.546, 1.438, 10.607], [6.613, 10.439, 9.261], [3.743, 2.394, 4.97], [1.478, 10.528, 4.866]], "O": [[5.892, 1.32, 8.856], [10.446, 5.677, 4.816], [1.659, 6.252, 8.264], [0.011, 8.526, 0.738], [5.869, 9.614, 7.036], [4.94, 7.997, 1.723], [7.931, 5.425, 2.21], [10.924, 6.286, 10.731], [10.902, 9.352, 3.65], [4.769, 2.629, 2.771], [5.153, 0.729, 5.973], [0.692, 3.955, 5.619], [8.682, 3.235, 4.803], [9.494, 8.254, 5.654], [1.771, 6.546, 4.662], [8.142, 3.941, 7.303], [7.249, 5.965, 5.251], [0.486, 0.006, 1.289], [5.84, 3.435, 5.636], [2.8, 2.241, 1.061], [5.415, 11.133, 3.141], [10.374, 2.417, 6.925], [6.422, 9.059, 11.086], [1.041, 3.301, 8.836], [8.476, 9.171, 8.548], [3.551, 10.429, 0.807], [4.692, 6.23, 6.932], [8.52, 0.486, 8.581], [7.389, 6.251, 8.149], [8.737, 8.48, 1.764], [4.064, 9.8, 9.38], [4.047, 9.18, 4.944], [8.178, 5.989, 10.792], [2.385, 5.816, 2.097], [11.076, 5.969, 2.177], [2.639, 0.737, 3.28], [7.634, 3.136, 10.641], [11.075, 0.326, 9.4], [5.662, 1.04, 0.397], [3.74, 2.831, 9.786], [1.783, 4.843, 10.876], [9.922, 3.936, 9.855], [11.294, 0.882, 3.869], [3.087, 3.116, 7.088], [4.955, 4.234, 0.3], [10.914, 3.259, 2.98], [2.186, 0.799, 9.851], [9.045, 11.106, 2.873], [1.991, 0.903, 6.309], [4.937, 5.3, 2.863], [1.835, 9.047, 6.674], [8.407, 0.595, 5.156], [7.351, 9.388, 4.485], [8.46, 2.457, 2.085], [10.324, 5.576, 7.672], [11.074, 8.965, 9.078], [4.697, 6.958, 10.182], [5.992, 4.157, 8.813], [10.638, 10.588, 6.275], [0.182, 2.504, 0.485], [2.171, 3.488, 3.292], [9.126, 10.561, 0.133], [2.403, 7.966, 11.229]]}}, "run_times": ["melt and quench on the learned potential PET-MAD-S 1.6, 6 runs (99 atoms): 11,687 to 22,250 s each on 4 vCPUs (AMD EPYC).", "r²SCAN+rVV10 relaxation in VASP, 6 runs (99 atoms): 528 to 6,086 s each on 16 vCPUs (AMD EPYC, Intel Xeon).", "r²SCAN response to a field in VASP, 4 runs (99 atoms): 1,940 to 4,527 s each on 16 vCPUs (AMD EPYC, Intel Xeon).", "r²SCAN+rVV10 force constants in VASP, 4 runs (99 atoms): 1,030 to 1,768 s each on 16 vCPUs (AMD EPYC, Intel Xeon).", "r²SCAN+rVV10 elastic constants in VASP, 6 runs (99 atoms): 1,671 to 4,473 s each on 16 vCPUs (AMD EPYC, Intel Xeon).", "HSE06 levels in VASP, 4 runs (99 atoms): 299 to 805 s each on 16 vCPUs (AMD EPYC, Intel Xeon).", "r²SCAN optical spectrum in VASP, 4 runs (99 atoms): 818 to 1,587 s each on 16 vCPUs (AMD EPYC, Intel Xeon)."]}